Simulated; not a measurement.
{"formula": "CuAlO2", "space_group": "P6_3/mmc", "property": "point defect", "of": {"defect": "Mg on Al's site"}, "method": {"name": "HSE06 supercell at one k-point, with the atoms held where r²SCAN left them after a search in PBEsol, and corrected for its size", "program": "VASP 6.6.1, with our DFT code for the band gap and the permittivities, and pydefect 0.10.1 for the correction", "known_error": "Only two deep acceptors' levels were checked, which were 0.06 and 0.13 eV deeper than measured."}, "notes": ["Charges from +1 to −1 were calculated, in a supercell of 96 atoms whose images lie 9.9 Å apart. There, at one mean-value k-point, away from Γ, VASP relaxed eight defect structures with PBEsol, and then, with r²SCAN, the best at each charge that the defect held. A relaxation stops, often at its first step in the second functional, once it is predicted to gain under 4 meV more in the first or 8 meV in the second, and that gain is counted. One that runs out of steps may have up to 50 meV left. The size correction (after Kumagai and Oba) uses a static permittivity of 6.7 to 10.2 by axis.", "Only the nearest neighbours are listed, so longer bonds may be left out.", "The remaining notes are on the crystal's structure and ground state.", "r²SCAN puts Cu's and Ag's filled d levels too high, so such a compound's gap is typically 0.8 to 1.5 eV too narrow, and can close."], "caution": "Some of these results are doubtful; see the notes after them.", "structure": {"cell": {"a": 2.845, "c": 11.295}, "sites": [["Cu", "2c", "1/3", "2/3", 0.25], ["Al", "2a", 0, 0, 0], ["O", "4f", "1/3", "2/3", 0.0853]], "relaxed_in": "r²SCAN", "starting_structure": "a measured one from the Crystallography Open Database"}, "values": {"host_band_gap_eV": 3.49, "stable_charges": [0, -1], "further_charges_may_be_stable": true, "transition_levels": [{"charges": "0/-1", "above_valence_band_eV": null, "below_conduction_band_eV": null}]}, "ground_state": {"method": "r²SCAN", "program": "our DFT code", "energy_above_hull_meV_per_atom": 0, "magnetic_order": "none"}, "notes_on_the_results": {"notes": ["VASP then ran HSE06 on two of the defect's structures and on the perfect cell, with the atoms held. Those are the states that were stable in r²SCAN or might become so, and the hybrid hasn't tested any other charge. The valence-band top is the perfect cell's highest level, moved by r²SCAN's step from its k-point to the true top, and the gap of 3.5 eV is HSE06's by our DFT code.", "As the Fermi level rises through the gap, the defect's charge goes from 0 to −1. (0/−1) isn't settled: at a charge of 0, the search for a trapped hole found only one that has at most a quarter of its orbital on any one atom, and whose depth this method can't give. Such a carrier can still be a small polaron that one atom shares with its neighbours. By r²SCAN or r²SCAN+rVV10, with the self-interaction taken out, most that we examined had over two thirds of their orbital on seven atoms. It isn't known whether the defect can turn positive.", "Counting from the valence-band top, the study from r²SCAN's energies, in the same gap, has (0/−1) not settled.", "At a charge of −1, it has 6 O at 2.01 Å, where Al had 6 O at 1.90 Å.", "In HSE06 some of the charge is in a band at a charge of 0, so that state is left out.", "These further numbers aren't settled. A state at a charge of 0 isn't counted, since some of the charge is in a band. If it is counted, then by HSE06's own states, at 0 and −1, (0/−1) lies 0.43 eV above the valence-band top. The energy of a hole in a wide orbital depends on the cell. At its one k-point, the perfect crystal's highest filled level lies 0.02 eV below the valence-band top, and the hole gains up to 0.14 eV by exchange with itself.", "HSE06 often makes so wide a gap too narrow, by a few tenths of an eV or, in the widest, by over 2 eV, so levels may lie further from one edge or both than is given, and one just inside the true gap may be missed."]}, "run_times": {"this_property": ["Our DFT code, r²SCAN single point (8 atoms, 128 k-points): 3 s on 4 vCPUs (AMD EPYC 9R45).", "Our DFT code, HSE06 single point with band energies (8 atoms, 128 k-points, bands at 4 k-points): 19 s on 16 vCPUs (Intel Xeon).", "Our DFT code, r²SCAN single point with band energies (8 atoms, 300 k-points, bands at 4 k-points): 5 s on 4 vCPUs (Intel Xeon 6975P-C).", "Our DFT code, r²SCAN DFPT Γ-point phonons, permittivity and Born charges with their ground state (8 atoms, 300 k-points, further k-points of its own for the field's response): 28 s on 4 vCPUs (AMD EPYC 9R45).", "pydefect, finite-size charge corrections, 11 runs: 2 to 3 s each on 4 vCPUs (AMD EPYC), summing to 27 s.", "Its runs, timed or not, include those on the perfect crystal, and the semilocal search for the defect's structures."]}}